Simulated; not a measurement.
{"formula": "Ga5As3Se3", "space_group": "Pmm2", "property": "dielectric response", "method": {"name": "r²SCAN perturbation theory for the field, and r²SCAN+rVV10 finite displacements for the vibrations, at 0 K", "program": "dft", "known_error": "In our tests against measurements, in r²SCAN, electronic permittivities of main-group and closed-shell compounds were typically 4% too high (65 crystals), and static ones under 20 were 4% off (85, mostly measured at room temperature)."}, "notes": ["In our tests on crystals that have gaps under 1.5 eV and no Pb or Bi, the electronic permittivity was up to 40% off.", "The indices and the reflectance, at normal incidence, hold well below the gap and above the vibrations, and the polarisability is by Clausius and Mossotti's relation. A single permittivity is a mean over directions, and the single index and the reflectance follow from the mean electronic permittivity. The principal indices are listed lowest first, and the birefringence is their spread.", "Tensors have x along a and y in the plane of a and b, and a Born tensor is that of the atom at its site's listed position, with a row for each direction of the field. An element's sites are numbered in the structure's order.", "The listed frequencies are harmonic, at Γ and transverse, with each degenerate set given once. Stability away from Γ wasn't calculated.", "The static permittivity is for a cell that keeps its shape, so it leaves out any part from a piezoelectric strain."], "caution": "Some of these results are doubtful; see the notes after them.", "values": {"static_permittivity": 11.8, "electronic_permittivity": 8.92, "ionic_permittivity": 2.83, "refractive_index": 2.99, "principal_refractive_indices": [2.97, 2.975, 3.014], "birefringence": 0.044, "reflectance_below_the_gap": 0.248, "electronic_polarisability_Å3_per_formula_unit": 45.0, "static_permittivity_tensor": [[12.9, 0, 0], [0, 11.2, 0], [0, 0, 11.1]], "electronic_permittivity_tensor": [[9.09, 0, 0], [0, 8.82, 0], [0, 0, 8.85]], "born_charges_e": [{"site": "Ga1", "mean": 1.94, "tensor": [[2.06, 0, 0], [0, 1.72, 0], [0, 0, 2.03]]}, {"site": "Ga2", "mean": 2.7, "tensor": [[2.79, 0, 0], [0, 3.07, -0.7], [0, 0.81, 2.23]]}, {"site": "Ga3", "mean": 2.17, "tensor": [[2.18, 0, 0], [0, 1.97, 0.07], [0, -0.01, 2.37]]}, {"site": "As1", "mean": -1.86, "tensor": [[-2.03, 0, 0], [0, -1.57, 0], [0, 0, -1.98]]}, {"site": "As2", "mean": -1.89, "tensor": [[-1.89, 0, 0], [0, -1.84, 0.01], [0, -0.22, -1.92]]}, {"site": "Se1", "mean": -1.92, "tensor": [[-0.84, 0, 0], [0, -3.38, 0], [0, 0, -1.53]]}, {"site": "Se2", "mean": -2.06, "tensor": [[-2.66, 0, 0], [0, -1.58, 0.82], [0, 0.46, -1.94]]}], "infrared_active_frequencies_cm-1": [48, 61, 67, 80, 81, 85, 101, 114, 123, 134, 167, 195, 199, 216, 226, 230, 246, 254, 260, 264, 266, 271, 274, 275, 285, 288], "permittivity_that_each_adds": [0.28, 0.02, 0.05, 0.0, 0.04, 0.08, 0.0, 0.01, 0.08, 0.01, 0.02, 0.62, 0.0, 0.03, 0.09, 0.01, 0.09, 0.1, 0.0, 0.37, 0.24, 0.32, 0.01, 0.27, 0.06, 0.02], "other_optical_frequencies_cm-1": [47, 81, 196, 265], "highest_polar_longitudinal_frequency_cm-1": 299}, "structure": {"cell": {"a": 3.932, "b": 11.768, "c": 5.62}, "sites": [["Ga", "1a", 0, 0, 0], ["Ga", "2g", 0, 0.3419, 0.0079], ["Ga", "2h", 0.5, 0.1695, 0.5033], ["As", "1c", 0.5, 0, 0.2541], ["As", "2g", 0, 0.1718, 0.7573], ["Se", "1b", 0, 0.5, 0.7553], ["Se", "2h", 0.5, 0.3454, 0.2768]], "relaxed_in": "r²SCAN+rVV10", "starting_structure": "a calculated one, made by putting other elements into a structure from the Materials Project or the Crystallography Open Database and relaxing it with the learned potential PET-OMat"}, "ground_state": {"method": "r²SCAN+rVV10", "program": "dft", "energy_above_hull_meV_per_atom": 7, "magnetic_order": "none"}, "notes_on_the_results": {"notes": ["The least direct gap is only 0.95 eV in r²SCAN+rVV10, whose gaps are usually too narrow, so the electronic permittivity and the figures that grow with it may be too large. In our tests r²SCAN's ε∞ was 7% above measurement in GaAs, but 29% in Cu₂O, whose band edge has d states.", "Of the 2.83 that the ions add to the mean permittivity, 0.62 comes from the vibration at 195 cm⁻¹ (kinetic energy 55% Se and 44% Ga), 0.37 from that at 264 cm⁻¹ (53% Ga and 44% As) and 0.32 from that at 271 cm⁻¹ (51% Ga and 49% As). The lowest vibration that adds 0.1 or more is at 48 cm⁻¹ (87% Se), and adds 0.28. The polar vibrations' mean frequency, weighted by what each adds and taken over inverse squares, is 118 cm⁻¹.", "The lowest optical vibration's kinetic energy is 49% Ga, 32% Se and 19% As, and the highest one's 52% Ga, 33% Se and 16% As.", "The remaining notes are on the crystal's structure and ground state.", "At its size, the gap in r²SCAN+rVV10 is typically 20 to 40% too narrow, by our tests, and can be under half the real one."]}, "run_times": {"this_property": ["r²SCAN+rVV10 finite-difference Γ-point phonons with their ground state (11 atoms, 100 k-points): 1.9 min on 16 vCPUs (AMD EPYC).", "r²SCAN DFPT permittivity and Born charges with their ground state (11 atoms, 100 k-points, further k-points of its own for the field's response): 2.4 min on 4 vCPUs (AMD EPYC 9R45).", "Together these used 39 vCPU-minutes."]}}